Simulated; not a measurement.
{"formula": "Rb3AmO4", "space_group": "P2/c", "property": "effective masses", "method": {"name": "r²SCAN without spin–orbit coupling or phonons, as the bare bands' conductivity masses, averaged over each edge's carriers at 300 K", "program": "The DFT code and BoltzTraP2 26.3.1"}, "notes": ["A carrier's mass is the harmonic mean over directions.", "The distance to the next band is the least at one k-point, among the states within 0.1 eV of the edge.", "A density-of-states mass is that of one band with both spins which would hold as many carriers.", "The moments are held in their order, which a real crystal may have lost at 300 K. Another order, even of nearly the same energy, can halve or double a heavy mass.", "Values are capped at 50 mₑ. A heavier mass is only rough, and the interpolation's noise can make it far too light.", "In reality an actinide's 5f bands are much changed by spin–orbit coupling and by correlation, which are left out, so the figures for any edge that is made of them are only a rough guide.", "Coordinates of k are in the reciprocal axes of the conventional cell.", "The remaining notes are on the crystal's structure and ground state.", "Nearly all the compounds of Am from which the hull is built are copies of like elements' compounds, so a missing competing phase is likelier than usual.", "A partly filled 5f shell has several states in r²SCAN, and a calculation can end in one that is up to 0.1 eV per atom above the lowest, with another gap and another ranking of the magnetic orders. In our tests against measurement, r²SCAN bound trivalent americium too weakly, by about 0.8 eV for each Am atom, and tetravalent by 0.4. So it can make americium divalent where it really isn't.", "r²SCAN puts the filled 5f levels of americium too high and the empty ones too low, so the real gap may be much wider than r²SCAN's, as it was by 1.5 to 2 eV in our tests of three dioxides.", "r²SCAN can choose the wrong magnetic order, or give one to a crystal that really has none."], "caution": "Some of these results are doubtful; see the notes after them.", "values": {"electron_mass_mₑ": 5.3, "electron_masses_by_direction_mₑ": {"at 3° from c": 2.2, "at 3° from the normal to the bc plane": 8.8, "along b": "over 50"}, "electron_density_of_states_mass_mₑ": 4.2, "effective_density_of_conduction_states_at_300_K_per_cm3": 2.2e+20, "conduction_bottom_at": "zone-boundary point k = (0.5, 0.5, 0)", "distance_to_the_next_conduction_band_of_its_spin_eV": 0.54, "distance_to_the_conduction_bottom_of_the_other_spin_eV": 2.24, "hole_mass_mₑ": 6.1, "hole_masses_by_direction_mₑ": {"at 5° from the normal to the ab plane": 3.5, "at 5° from a": 7.7, "along b": 13}, "hole_density_of_states_mass_mₑ": 5.3, "effective_density_of_valence_states_at_300_K_per_cm3": 3.1e+20, "valence_top_at": "zone-boundary point k = (0.5, 0, −0.5)", "distance_to_the_next_valence_band_of_its_spin_eV": 0.0, "distance_to_the_valence_top_of_the_other_spin_eV": 1.01}, "structure": {"cell": {"a": 6.822, "b": 7.771, "c": 6.289, "beta": 108.42}, "sites": [["Rb", "2e", 0, 0.1166, 0.25], ["Rb", "2e", 0, 0.6372, 0.25], ["Rb", "2f", 0.5, 0.3886, 0.25], ["Am", "2f", 0.5, 0.8935, 0.25], ["O", "4g", 0.302, 0.2942, 0.5732], ["O", "4g", 0.3273, 0.0864, 0.0089]], "relaxed_in": "r²SCAN", "starting_structure": "a guess, made by putting other elements into another crystal's structure, with its cell estimated from like compounds, by learned potentials and a fit to DFT's volumes"}, "ground_state": {"method": "r²SCAN", "program": "dft", "energy_above_hull_meV_per_atom": 0, "magnetic_order": "ferromagnetic", "kind_of_order_is_decided_in_this_method": false}, "notes_on_the_results": {"notes": ["Electrons, whose edge lies at the zone-boundary point k = (0.5, 0.5, 0): 2.22 mₑ at 3° from c, 8.76 at 3° from the normal to the bc plane and 160 along b, with a harmonic mean of 5.25. Their density-of-states mass, that of one band with both spins which would hold as many carriers as all their valleys do, is 4.22 mₑ. At the edge's own wavevector, the next band of its spin lies 0.83 eV higher. Among the states within 0.1 eV of the edge, that vertical distance falls to about 0.54 eV. The other spin's edge lies about 2.24 eV higher.", "Two bands of one spin meet at the valence top, to within 5 meV.", "HSE06 puts the conduction bottom at zone-boundary point k = (0.5, 0, 0), so the electrons' masses may differ from these.", "The gap of these bands, 0.50 eV, is well under HSE06's, 2.04, so their edges may be other states than the real ones, or have other shapes.", "The remaining notes are on the crystal's structure and ground state.", "The ground state's moments on americium are the spins alone, without the orbital moments that spin–orbit coupling brings. The real moments on americium, and their order, may be quite different, or they may vanish.", "The magnetic order is undecided, since the lowest states are too close to rank with confidence."], "on_the_method": {"known_error": "We have no test on magnets or on bands as narrow as its electrons' and holes', whose masses depend strongly on the functional, and whose real carriers often hop as small polarons."}}, "run_times": {"this_property": ["r²SCAN single point with band energies, 6 runs (16 atoms, 120 k-points, spin-polarised): from 31 s (bands at 35 k-points) to 2.0 min (bands at 320 k-points) on 16 vCPUs (Intel Xeon), summing to 7.6 min.", "BoltzTraP2, band interpolation and Boltzmann transport (16 atoms, 8 bands, 349 irreducible k-points): 9 s on 4 vCPUs (AMD EPYC).", "Together these used 2.0 vCPU-hours."]}}